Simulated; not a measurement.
{"formula": "Rh3Ir2Pt", "space_group": "P4/mmm", "property": "Bader charges", "method": {"name": "r²SCAN, with Bader's analysis of the density", "program": "our DFT code", "known_error": "In our tests on over 100 crystals, our DFT code's and VASP's mean charges of an element differed by 0.01 e in the median, and by about 0.3 e at most, in perchlorates, where our DFT code's match a calculation with all the electrons."}, "notes": ["Sites are numbered by element in the order of the structure's list, and are given only where an element's atoms differ by 0.05 e or more.", "A Bader charge is not an oxidation state: in a salt it's usually smaller, and in an alloy it also counts how the atoms share the space.", "Our own script averages the atoms' charges, and gives any maximum of the density on a bond between two like atoms of a non-metal or metalloid to those atoms.", "Electrons between the atoms, as in an electride, count as an atom's unless the density has a maximum there.", "The values leave out spin–orbit coupling."], "values": {"mean_charges_e": {"Rh": 0.13, "Ir": -0.08, "Pt": -0.24}, "charges_of_unlike_sites_e": {"Rh1": 0.1, "Rh2": 0.15}, "mean_basin_volumes_Å3": {"Rh": 13.1, "Ir": 14.8, "Pt": 15.8}}, "structure": {"cell": {"a": 2.709, "c": 11.555}, "sites": [["Rh", "1a", 0, 0, 0], ["Rh", "2g", 0, 0, 0.3265], ["Ir", "2h", 0.5, 0.5, 0.1665], ["Pt", "1d", 0.5, 0.5, 0.5]], "relaxed_in": "r²SCAN", "starting_structure": "a calculated one from the Alexandria database"}, "ground_state": {"method": "r²SCAN", "program": "our DFT code", "energy_above_hull_meV_per_atom": 8, "magnetic_order": "none"}, "run_times": {"this_property": ["Our DFT code, r²SCAN single point with Bader charges (6 atoms, 972 k-points): 11 s on 4 vCPUs (AMD EPYC)."]}}